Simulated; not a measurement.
{"formula": "Pd3Bi2Sb", "space_group": "Cmcm", "property": "Bader charges", "method": {"name": "r²SCAN, with Bader's analysis of the density", "program": "our DFT code", "known_error": "In our tests on over 100 crystals, our DFT code's and VASP's mean charges of an element differed by 0.01 e in the median, and by about 0.3 e at most, in perchlorates, where our DFT code's match a calculation with all the electrons."}, "notes": ["A Bader charge is not an oxidation state: in a salt it's usually smaller, and in an alloy it also counts how the atoms share the space.", "Our own script averages the atoms' charges, and gives any maximum of the density on a bond between two like atoms of a non-metal or metalloid to those atoms.", "Electrons between the atoms, as in an electride, count as an atom's unless the density has a maximum there.", "The values leave out spin–orbit coupling."], "values": {"mean_charges_e": {"Pd": -0.42, "Bi": 0.43, "Sb": 0.39}, "mean_basin_volumes_Å3": {"Pd": 19.3, "Bi": 25.3, "Sb": 23.1}}, "structure": {"cell": {"a": 12.512, "b": 7.335, "c": 5.737}, "sites": [["Pd", "4a", 0, 0, 0], ["Pd", "8e", 0.3479, 0, 0], ["Bi", "8g", 0.1724, 0.1645, 0.25], ["Sb", "4c", 0, 0.6806, 0.25]], "relaxed_in": "r²SCAN", "starting_structure": "a calculated one from the Alexandria database"}, "ground_state": {"method": "r²SCAN", "program": "our DFT code", "energy_above_hull_meV_per_atom": 0, "magnetic_order": "none"}, "run_times": {"this_property": ["Our DFT code, r²SCAN single point with Bader charges (12 atoms, 320 k-points): 52 s on 4 vCPUs (AMD EPYC)."]}}